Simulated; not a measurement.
{"material": "amorphous Al₅₀Y₃₉Hf₁₁ oxide", "family": "amorphous high-κ oxides", "design": {"base": "Al", "second": "Hf", "second_percent": 11, "third": "Y", "third_percent": 39, "fourth": null, "fourth_percent": 0, "nitrogen": 0}, "nominal_atomic_percent": {"Al": 19.57, "Hf": 4.31, "O": 60.86, "Y": 15.26}, "method": "One cell of this glass, which learned potentials quenched from the melt and DFT then relaxed. One cell's values scatter about the glass's. Springs kept the hot anions from pairing. So fast a quench leaves more disorder than a real glass has, and the composition may really crystallise or unmix. VASP then calculated the cells in r²SCAN+rVV10 at one k-point, without spin. A cell counts as relaxed if no force is over 0.15 eV/Å. A learned potential proposes how the ions follow a strain or a field, and directions in which it slides are pinned. That can leave one cell's modulus a fifth too high. The moduli are Voigt's averages, an upper bound. Neighbours are counted within 1.32 times the cation's usual distance to its three nearest anions, and their means are over the cations. The mean bond length averages each kind of bond's median. The formation energy is from the elements' crystals and molecules, whose runs had their own cutoff and k-meshes, with no correction. The electrons' responses are plain r²SCAN's. The spectrum is of independent electrons on a finer mesh, with the empty bands raised by HSE06's shift. Tauc's line is fitted where α is 30,000 to 200,000 per cm, and no gap is given where it ends well below the cells' lowest transitions. The index is at 633 nm, from ε∞ in a finite field, with that spectrum's dispersion.", "check_against_measurements": {"summary": "Against measurements on dense films and bulk glasses of oxides and oxynitrides, this method's mean error, and its root-mean-square error in a change, were: density 1% low and 5% (45 cases); Young's modulus 18% low and 21% (29 cases); index 1% high and 3% (34 cases); dielectric constant κ 3% low and 37% (76 cases); Tauc gap 13% low and 23% (31 cases, and 1 with no value). Over amorphous materials of all sorts, they were 1% high and 2% for 50 bond lengths, and 1% high and 13% for 53 coordination numbers. No formation energy or thermal conductivity was compared.", "properties": {"density": {"bar": "met", "least_change_taken_as_resolved": "12%"}, "Young's modulus": {"bar": "missed, with an error in a change of 21% (23% among films), against a bar of 11% and 64% for predicting no change", "least_change_taken_as_resolved": "26%"}, "refractive index": {"bar": "missed, with an error in a change of 4.1% among films, against a bar of 3.5% and 19% for predicting no change", "least_change_taken_as_resolved": "7%"}, "dielectric constant κ": {"bar": "missed, with an error in a change of 37% (45% among films), against a bar of 15% and 90% for predicting no change", "least_change_taken_as_resolved": "57%"}, "Tauc gap": {"bar": "missed, with an error in a change of 23%, against a bar of 9% and 39% for predicting no change", "least_change_taken_as_resolved": "26%"}, "mean bond length": {"bar": "missed, with an error in a change of 2.7% among films, against a bar of 2% and 22% for predicting no change", "least_change_taken_as_resolved": "4%"}, "mean coordination number": {"bar": "missed, with an error in a change of 13% (15% among films), against a bar of 10% and 69% for predicting no change", "least_change_taken_as_resolved": "17%"}}}, "atoms_in_the_cell": {"Al": 19, "Hf": 4, "O": 59, "Y": 15}, "density_g_per_cm3": 4.83, "youngs_modulus_gpa": 148.374, "mean_coordination": 5.447, "mean_bond_length_angstrom": 2.078, "formation_energy_ev_per_atom": -3.558, "bulk_modulus_gpa": 115.42, "shear_modulus_gpa": 57.699, "failures": [], "structure_from_the_learned_potential": {"cubic_cell_side_angstrom": 10.658, "positions_angstrom": {"Al": [[8.831, 7.069, 2.694], [8.366, 0.284, 9.64], [9.782, 1.61, 4.339], [3.053, 3.965, 5.109], [9.25, 4.896, 0.653], [8.891, 3.978, 3.472], [4.446, 1.484, 6.329], [4.268, 5.174, 0.932], [4.229, 6.502, 6.744], [0.573, 5.86, 4.319], [1.674, 10.138, 9.632], [2.103, 2.105, 7.622], [5.089, 9.181, 5.246], [6.376, 4.565, 2.744], [2.984, 2.279, 0.028], [0.037, 3.959, 6.249], [8.142, 7.976, 0.242], [4.795, 2.114, 3.405], [3.028, 9.706, 6.933]], "Hf": [[4.941, 0.574, 9.207], [0.852, 9.058, 4.513], [2.931, 10.367, 1.672], [7.027, 8.486, 7.82]], "O": [[1.956, 1.595, 1.459], [9.845, 5.475, 3.15], [3.161, 6.521, 0.457], [9.4, 3.205, 5.165], [5.515, 2.064, 5.016], [2.476, 8.988, 8.542], [9.911, 8.797, 5.875], [10.033, 5.646, 5.762], [8.732, 0.747, 5.459], [3.892, 5.494, 5.338], [0.227, 4.277, 0.475], [9.001, 1.569, 0.159], [0.081, 0.224, 3.799], [8.628, 1.586, 8.24], [1.231, 9.525, 0.6], [7.974, 4.38, 1.828], [3.23, 0.741, 7.735], [0.496, 2.253, 6.896], [4.503, 0.586, 2.584], [3.479, 6.141, 8.268], [8.443, 4.203, 9.911], [7.299, 4.219, 7.214], [1.487, 10.024, 6.15], [7.444, 7.944, 1.84], [0.422, 0.49, 9.028], [7.98, 0.026, 2.733], [8.464, 6.927, 7.755], [8.895, 9.544, 0.111], [3.242, 2.868, 6.463], [6.66, 0.448, 10.299], [5.676, 4.84, 10.589], [5.205, 8.613, 3.628], [10.164, 8.297, 2.905], [3.859, 8.139, 6.095], [5.948, 6.693, 7.137], [0.379, 4.672, 7.897], [4.742, 2.274, 10.274], [9.301, 6.676, 0.814], [1.288, 4.239, 4.904], [7.985, 7.22, 4.217], [1.428, 7.204, 5.101], [2.002, 2.815, 9.235], [8.449, 9.742, 8.269], [6.679, 9.236, 5.958], [2.326, 8.928, 3.017], [5.849, 2.955, 2.282], [5.687, 1.501, 7.612], [4.114, 10.545, 5.655], [4.976, 5.604, 2.511], [0.713, 6.919, 9.601], [9.893, 2.577, 2.838], [3.336, 3.105, 3.62], [5.241, 9.346, 8.403], [4.324, 9.213, 0.741], [6.816, 7.606, 9.774], [2.998, 3.952, 0.745], [1.728, 5.905, 2.819], [3.063, 0.441, 10.25], [7.289, 4.374, 4.221]], "Y": [[7.762, 5.851, 5.818], [6.934, 5.444, 8.911], [8.294, 9.374, 4.473], [1.931, 5.113, 9.529], [10.195, 2.739, 9.277], [6.829, 2.735, 0.334], [10.108, 0.083, 7.095], [10.613, 6.977, 7.468], [3.555, 7.034, 3.645], [9.872, 0.184, 1.625], [0.949, 7.371, 1.108], [4.133, 7.856, 9.648], [7.383, 2.286, 6.421], [1.424, 3.591, 2.354], [6.153, 9.726, 1.907]]}}, "structure_relaxed_by_dft": {"cubic_cell_side_angstrom": 10.641, "positions_angstrom": {"Al": [[8.821, 7.042, 2.687], [8.357, 0.287, 9.618], [9.761, 1.597, 4.319], [3.053, 3.957, 5.099], [9.235, 4.893, 0.648], [8.885, 3.97, 3.469], [4.435, 1.488, 6.329], [4.253, 5.159, 0.946], [4.22, 6.489, 6.727], [0.583, 5.85, 4.316], [1.66, 10.109, 9.621], [2.099, 2.106, 7.614], [5.076, 9.18, 5.228], [6.375, 4.554, 2.747], [2.967, 2.27, 0.034], [0.04, 3.948, 6.235], [8.133, 7.976, 0.244], [4.785, 2.116, 3.394], [3.025, 9.684, 6.93]], "Hf": [[4.917, 0.564, 9.196], [0.843, 9.039, 4.508], [2.925, 10.348, 1.673], [7.014, 8.472, 7.803]], "O": [[1.94, 1.586, 1.459], [9.843, 5.462, 3.151], [3.15, 6.512, 0.476], [9.401, 3.19, 5.151], [5.493, 2.066, 5.008], [2.48, 8.967, 8.537], [9.875, 8.779, 5.848], [10.023, 5.636, 5.751], [8.709, 0.732, 5.43], [3.89, 5.483, 5.324], [0.225, 4.275, 0.469], [8.985, 1.579, 0.154], [0.109, 0.232, 3.79], [8.6, 1.579, 8.224], [1.223, 9.508, 0.609], [7.967, 4.394, 1.83], [3.223, 0.742, 7.73], [0.495, 2.249, 6.888], [4.496, 0.59, 2.573], [3.477, 6.123, 8.253], [8.421, 4.196, 9.897], [7.308, 4.201, 7.213], [1.479, 9.99, 6.156], [7.454, 7.971, 1.853], [0.404, 0.478, 9.018], [7.98, 0.069, 2.723], [8.446, 6.917, 7.745], [8.89, 9.54, 0.109], [3.237, 2.87, 6.461], [6.65, 0.439, 10.282], [5.652, 4.836, 10.575], [5.217, 8.624, 3.607], [10.152, 8.273, 2.919], [3.859, 8.127, 6.079], [5.938, 6.683, 7.124], [0.375, 4.666, 7.883], [4.726, 2.257, 10.276], [9.278, 6.668, 0.818], [1.293, 4.234, 4.901], [7.96, 7.173, 4.201], [1.432, 7.193, 5.104], [1.99, 2.808, 9.228], [8.443, 9.719, 8.257], [6.664, 9.224, 5.949], [2.323, 8.901, 3.01], [5.849, 2.947, 2.275], [5.677, 1.497, 7.607], [4.098, 10.535, 5.649], [4.971, 5.589, 2.518], [0.71, 6.913, 9.588], [9.875, 2.571, 2.823], [3.326, 3.1, 3.605], [5.223, 9.327, 8.386], [4.318, 9.213, 0.72], [6.798, 7.606, 9.769], [2.986, 3.941, 0.747], [1.734, 5.897, 2.822], [3.041, 0.439, 10.236], [7.283, 4.339, 4.227]], "Y": [[7.75, 5.831, 5.821], [6.909, 5.432, 8.896], [8.255, 9.336, 4.434], [1.928, 5.105, 9.512], [10.168, 2.747, 9.252], [6.821, 2.73, 0.32], [10.081, 0.078, 7.074], [10.602, 6.973, 7.454], [3.563, 7.03, 3.632], [9.887, 0.211, 1.61], [0.955, 7.355, 1.117], [4.147, 7.821, 9.64], [7.364, 2.274, 6.394], [1.41, 3.588, 2.349], [6.16, 9.755, 1.865]]}}, "run_times": ["melt and quench on the learned potential PET-MAD-S 1.6 (with VASP's single points, to correct its pressure), 6 runs (97 to 100 atoms): 6,516 to 7,230 s each on 4 vCPUs (AMD EPYC).", "r²SCAN+rVV10 relaxation in VASP, 6 runs (97 to 100 atoms): 260 to 553 s each on 16 vCPUs (AMD EPYC, Intel Xeon).", "r²SCAN response to a field in VASP, 4 runs (97 to 100 atoms): 1,407 to 1,651 s each on 16 vCPUs (AMD EPYC).", "r²SCAN+rVV10 force constants in VASP, 4 runs (97 to 100 atoms): 539 to 787 s each on 16 vCPUs (AMD EPYC, Intel Xeon).", "r²SCAN+rVV10 elastic constants in VASP, 6 runs (97 to 100 atoms): 714 to 1,302 s each on 16 vCPUs (AMD EPYC, Intel Xeon).", "HSE06 levels in VASP, 4 runs (97 to 100 atoms): 163 to 250 s each on 16 vCPUs (AMD EPYC, Intel Xeon).", "r²SCAN optical spectrum in VASP, 4 runs (97 to 100 atoms): 579 to 1,053 s each on 16 vCPUs (AMD EPYC, Intel Xeon)."]}